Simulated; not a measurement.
{"formula": "Sr2CaRh4Sn3", "space_group": "P-4m2", "property": "orbital make-up of the electronic states", "method": {"name": "r²SCAN, with Löwdin's projections of the states", "program": "our DFT code", "known_error": "In our tests on 61 crystals, our DFT code and VASP agreed within 0.05 eV on a centre and 1 point on a share nine times in ten, but another choice of orbitals often changes a share by 10 to 60% of itself, and typically moves a centre by 0.1 eV, or by 0.3 for an early metal's d and 0.7 for a metal's p."}, "notes": ["Our DFT code projects the states on free atoms' orbitals, made orthogonal by Löwdin's method, and our own script averages over energy, so counts and shares are approximate.", "A shell's centre is the mean energy of the middle 80% of its filled states, over all its element's atoms, and its marks are the means around their 10% and 90% points. Its count includes its share of the bonds, so a formally empty shell has one too.", "Energies are from the Fermi level, and states are counted down to −12 eV, or −17 for Sn 5s and Sn 5p. A shell may have gaps between its marks, so its centre is a mean and needn't be a level. Weight in a distant band can pull a mark far out, and the centre too.", "Densities of states are of both spins, and are converged to about 5%, except beside narrow peaks and in dips. Those at the Fermi level are averaged over about 0.1 eV, so beside a steep edge they take in its tail.", "The rest of the states lies in shells that aren't named, such as most elements' outer s, or in no orbital, as between the atoms. Most metals' empty p shells aren't projected on, so their neighbours' counts and shares take in part of that weight.", "The empty d shells of Sr and Ca are projected on for the shares, and not for the counts.", "The d shells of Sr and Ca are wide enough to take in part of the neighbours' states, so their weight at the Fermi level can be too high.", "These states are calculated without spin–orbit coupling, which would split Sn 5p."], "values": {"filled_shells": {"Rh 4d": {"electrons_per_atom": 8.7, "centre_eV": -2.16, "lower_mark_eV": -3.6, "upper_mark_eV": -1.2}, "Sn 5s": {"electrons_per_atom": 1.5, "centre_eV": -7.83, "lower_mark_eV": -8.6, "upper_mark_eV": -4.2}, "Sn 5p": {"electrons_per_atom": 3.0, "centre_eV": -2.88, "lower_mark_eV": -4.3, "upper_mark_eV": -0.6}}, "states_at_the_fermi_level_per_eV_per_atom": 0.46, "mean_states_per_eV_per_atom_in_ranges_from_the_fermi_level": {"−1.5 to 0 eV": 0.58, "−0.3 to 0 eV": 0.41, "0 to 0.3 eV": 0.49, "0 to 1.5 eV": 0.55}, "shares_at_the_fermi_level_percent": {"Rh 4d": 38, "Sn 5p": 29, "Sr 4d": 14, "Ca 3d": 5, "Sn 5s": 3, "the rest": 11}, "states_at_the_fermi_level_per_eV_per_atom_of_its_element": {"Sr 4d": 0.33, "Ca 3d": 0.22, "Rh 4d": 0.44, "Sn 5s": 0.048, "Sn 5p": 0.45}}, "structure": {"cell": {"a": 4.49, "c": 11.271}, "sites": [["Sr", "2g", 0, 0.5, 0.2622], ["Ca", "1a", 0, 0, 0], ["Rh", "1c", 0.5, 0.5, 0.5], ["Rh", "1d", 0, 0, 0.5], ["Rh", "2g", 0, 0.5, 0.8563], ["Sn", "1b", 0.5, 0.5, 0], ["Sn", "2g", 0, 0.5, 0.6213]], "relaxed_in": "r²SCAN", "starting_structure": "a calculated one from the Alexandria database"}, "ground_state": {"method": "r²SCAN", "program": "our DFT code", "energy_above_hull_meV_per_atom": 22, "magnetic_order": "none"}, "notes_on_the_results": {"notes": ["Within 1.5 eV of the Fermi level the density of states, per eV and atom and averaged over about 0.1 eV, is highest (1.96) at the lower end of that range. Within 1.5 eV of the Fermi level it is lowest (0.34) at −0.70 eV."]}, "run_times": {"this_property": ["Our DFT code, r²SCAN single point with density of states, 2 runs (10 atoms, 256 k-points, 1,350-point k-mesh for the density of states): 34 to 48 s each on 16 vCPUs (AMD EPYC).", "Of these, the runs added for the analysis of the shells (methods run: r²SCAN) used 13 vCPU-minutes.", "Of these, the runs added for the analysis of the Fermi level (methods run: r²SCAN) used 9.1 vCPU-minutes.", "A calculation may also rest on runs that weren't added for it."]}}